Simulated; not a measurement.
{"conductor": "W (bcc)", "boundary": "Σ5 (210)[001] symmetric tilt boundary", "disorientation_deg": 36.9, "guest": "Cl", "series": ["The resistance that guests add to the Σ5 (210)[001] symmetric tilt boundary of W (bcc)", "The resistance that Cl adds to conductors' grain boundaries"], "method": "Landauer transmission at zero bias between two semi-infinite perfect crystals, from plane-wave PAW DFT in our DFT code, in r²SCAN, PBEsol, LAK (the meta-GGA of Lebeda, Aschebrock and Kümmel) and PBEsol+SOC (with spin–orbit coupling), all on one structure. The junction's potential comes from a slab of 277 atoms, with about 15 Å or more of each crystal, k-points that span 38 Å or more, a Gaussian smearing of 0.1 eV and no search for lower electronic states. Each crystal's potential comes from a bulk run of its own. The plane waves fade out smoothly around 360 eV in r²SCAN, 390 eV in PBEsol, 570 eV in LAK and 390 eV in PBEsol+SOC. The conductance per area, G, is averaged over the electrons' energies at 300 K, with the atoms at rest, and is summed over 460 inequivalent k-points in r²SCAN, which the program refined. With G₁ and G₂ the perfect crystals' ballistic conductances, the specific resistance is 1/G − (1/G₁ + 1/G₂)/2, a formula that takes the arriving electrons' directions to be randomised. 1 fΩ m² is 10⁻¹⁵ Ω m². Those sizes and methods are of the cell with 1.11 guests per nm². The clean boundary has the same cutoffs, in its own repeat.", "structure_found_by": "The clean boundary is flat, ordered and at 0 K. 7,752 trials on interatomic potentials, ranked by the learned potential PET-MAD, proposed its forms. r²SCAN relaxed the best in a periodic bicrystal, whose boundaries are about 13 Å apart, and this is the lowest that ended soundly, or the simplest that ties with it. It was then set between two perfect crystals at r²SCAN's lattice, which were held at the offset of that bicrystal's grains, and r²SCAN relaxed the 20 Å between them again, in a slab with about 7 Å or more of each. At 1.11 guests per nm², a learned potential proposed the guest's sites, r²SCAN relaxed 8 of them, and the lowest sound one was taken. Every cell was relaxed as a bicrystal with guests at one of its two boundaries, whose grains could part and slide, and then between perfect crystals as the clean one was. The guests are an ordered array, and not a random one. The dilute guest had no moment over 0.1 μB, so no cell has spin.", "tests": "On 15 ordered grain boundaries in 11 conductors, 25 Å of each crystal in the slab changed the resistance by at most 0.5%. Relaxing a region about 10 Å thicker around each of those boundaries changed its resistance by at most 2%. As a second code, SIESTA with TBtrans repeated 200 of our smaller ordered boundaries in PBEsol, on the same structures and by the same formula. Of those, 95 had a guest, and 183 were drawn at random. It gave no result on 2 more. Our DFT code's whole resistance differed from SIESTA's by a median 1.3%, and by at most 20%. In seven null tests, in which the guest was the host's own atom in a shaken supercell, the resistance came within 1.5% of the clean boundary's, and our margin for a real change is twice that. Without the refined run, what the guests add in the main method moved by a median 0.2% of the clean boundary's resistance, and by at most 3%, in 51 cells of 19 cases. A null test at copper's coherent twin was then 3.6% off, so without that run the margin is 7% at a boundary that reflects under a tenth.", "lab_check": "We found no usable measurement of what a known amount of an impurity adds to a boundary's resistance. On elemental metals' clean boundaries this method missed its lab check, as in earlier studies, since real polycrystals resisted up to several times as much.", "the_dilute_site": {"about": "In r²SCAN, PBEsol and RPBE, on r²SCAN's structures, scaled to each method's lattice, at a fixed length and at 0 K. A negative energy favours the boundary over the guest's lowest site in the bulk. In 20 tests, twice the area moved such an energy by about 0.04 eV on average (3 to 6% of the mean size), and by 0.2 eV at most. The lab check above isn't of these energies.", "sort": "in place of W", "distance_from_the_boundary's_plane_A": 0.0, "segregation_energy_eV": {"r²SCAN": -3.38, "PBEsol": -2.93, "RPBE": -2.92}}, "by_coverage": [{"guests_per_nm2": 1.11, "guests'_spacing_along_their_rows_and_between_those_A": [7.1, 12.7], "doubts": ["Some of these results are doubtful; see the notes after them."], "results": {"r²SCAN": {"specific_resistance_fOhm_m2": 1.4, "conductance_per_fOhm_m2": 0.3886, "perfect_crystal's_ballistic_conductance_per_fOhm_m2": 0.852, "percent_of_channels_reflected": 54.4, "program's_estimate_of_the_k_sum's_error_in_the_conductance_percent": 0.8}, "PBEsol": {"specific_resistance_fOhm_m2": 1.3, "conductance_per_fOhm_m2": 0.422, "perfect_crystal's_ballistic_conductance_per_fOhm_m2": 0.934, "percent_of_channels_reflected": 54.8, "program's_estimate_of_the_k_sum's_error_in_the_conductance_percent": 0.8}, "LAK": {"specific_resistance_fOhm_m2": 1.65, "conductance_per_fOhm_m2": 0.335, "perfect_crystal's_ballistic_conductance_per_fOhm_m2": 0.747, "percent_of_channels_reflected": 55.2, "program's_estimate_of_the_k_sum's_error_in_the_conductance_percent": 0.8}, "PBEsol+SOC": {"specific_resistance_fOhm_m2": 1.58, "conductance_per_fOhm_m2": 0.3524, "perfect_crystal's_ballistic_conductance_per_fOhm_m2": 0.792, "percent_of_channels_reflected": 55.5, "program's_estimate_of_the_k_sum's_error_in_the_conductance_percent": 0.9}}, "clean_boundary's_specific_resistance_fOhm_m2": {"r²SCAN": 1.41, "PBEsol": 1.33, "LAK": 1.59, "PBEsol+SOC": 1.59}, "added_resistance_fOhm_m2": {"r²SCAN": -0.01, "PBEsol": -0.03, "LAK": 0.05, "PBEsol+SOC": -0.02}, "added_as_percent_of_the_clean": {"r²SCAN": -1, "PBEsol": -2, "LAK": 3, "PBEsol+SOC": -1}, "agreement": "The change is within our margin of 3% in some of the methods.", "in_r²SCAN": {"guest's_neighbours_within_1.25_times_its_shortest_bonds_A": {"W": [2.44, 2.44, 2.46, 2.48, 2.59, 2.6]}, "widening_over_the_clean_boundary_A": -0.01, "grains'_slide_from_the_start_A": 0.15, "largest_change_in_a_distance_under_3.5_A_from_the_start_A": 0.08, "guest's_Bader_charge_e": -0.9}, "notes_on_the_results": {"doubts": ["In r²SCAN and PBEsol and LAK and PBEsol+SOC this cell or the clean one lacks the second, refined self-consistent run, so their difference is less sure.", "In the transmission's longer slab r²SCAN leaves a force of 0.14 eV/Å on a relaxed atom."]}}], "the_boundary": {"about": "In r²SCAN, for the clean boundary in the periodic bicrystal. A bond joins atoms within 3.83 Å. An atom is disturbed if its neighbours lie, as a root mean square, over a tenth of the shortest bond from their places in either grain.", "lattice_constants_A": [3.169, 3.169, 3.169], "energy_J_m2": 2.856, "excess_volume_A3_per_A2": 0.3, "repeat's_area_A2": 89.8, "the_boundary's_plane_is": "no mirror or glide plane", "disturbed_atoms_per_nm2": 36.7, "net_bonds_missing_per_nm2": 4.5, "shortest_distances_A": {"bicrystal": {"W–W": 2.52}, "bulk": {"W–W": 2.74}}}, "structure_at_1.11_guests_per_nm2": {"guest's_place_among_the_atoms_between_counted_from_0": 54, "repeat_in_the_plane_A": [[12.676, 0.0, 0.0], [0.0, 7.0861, 0.0]], "lower_crystal": {"fills_the_heights_below_A": 3.428, "vectors_A": [[3.169, 0.0, 0.0], [0.0, 7.0861, 0.0], [-1.5845, 2.1258, 0.7086]], "atoms_A": [["W", 8.737, 0.003, 6.617]]}, "atoms_between_A": [["W", 2.399, 5.674, 3.775], ["W", 5.57, 5.673, 3.778], ["W", 8.739, 5.673, 3.779], ["W", 11.905, 5.674, 3.777], ["W", 0.81, 0.711, 4.493], ["W", 3.982, 0.713, 4.49], ["W", 7.155, 0.711, 4.493], ["W", 10.319, 0.711, 4.494], ["W", 11.904, 2.833, 5.2], ["W", 2.397, 2.835, 5.193], ["W", 5.571, 2.831, 5.197], ["W", 8.739, 2.833, 5.202], ["W", 10.32, 4.962, 5.909], ["W", 0.81, 4.963, 5.903], ["W", 3.983, 4.967, 5.906], ["W", 7.155, 4.963, 5.908], ["W", 5.574, 0.004, 6.618], ["W", 2.394, 0.008, 6.611], ["W", 8.74, 0.001, 6.629], ["W", 11.901, 0.003, 6.622], ["W", 3.982, 2.12, 7.325], ["W", 7.155, 2.119, 7.336], ["W", 0.81, 2.122, 7.333], ["W", 10.323, 2.117, 7.338], ["W", 5.57, 4.252, 8.005], ["W", 2.398, 4.252, 8.002], ["W", 8.741, 4.246, 8.026], ["W", 11.907, 4.25, 8.017], ["W", 3.987, 6.391, 8.739], ["W", 0.81, 6.391, 8.739], ["W", 7.156, 6.381, 8.758], ["W", 10.317, 6.381, 8.761], ["W", 5.563, 1.415, 9.454], ["W", 2.392, 1.411, 9.461], ["W", 11.899, 1.399, 9.477], ["W", 8.74, 1.393, 9.49], ["W", 3.966, 3.565, 10.102], ["W", 7.137, 3.551, 10.118], ["W", 0.813, 3.552, 10.115], ["W", 10.328, 3.537, 10.121], ["W", 5.584, 5.678, 10.765], ["W", 2.411, 5.702, 10.794], ["W", 11.959, 5.688, 10.845], ["W", 8.838, 5.657, 10.898], ["W", 3.908, 0.748, 11.634], ["W", 7.158, 0.724, 11.669], ["W", 0.742, 0.687, 11.739], ["W", 10.289, 0.661, 11.774], ["W", 5.48, 2.831, 12.157], ["W", 2.329, 2.88, 12.162], ["W", 11.855, 2.923, 12.169], ["W", 8.661, 2.945, 12.179], ["W", 3.995, 5.188, 12.93], ["W", 1.262, 5.327, 13.151], ["Cl", 6.229, 6.183, 13.231], ["W", 11.221, 5.331, 13.32], ["W", 8.489, 5.214, 13.532], ["W", 3.774, 2.936, 14.28], ["W", 0.587, 2.926, 14.288], ["W", 10.118, 2.892, 14.293], ["W", 6.969, 2.848, 14.296], ["W", 2.153, 0.674, 14.691], ["W", 11.701, 0.698, 14.722], ["W", 5.292, 0.733, 14.783], ["W", 8.537, 0.763, 14.826], ["W", 3.611, 5.67, 15.556], ["W", 0.492, 5.701, 15.616], ["W", 10.042, 5.715, 15.669], ["W", 6.868, 5.69, 15.687], ["W", 5.309, 3.563, 16.333], ["W", 2.118, 3.55, 16.333], ["W", 11.635, 3.565, 16.342], ["W", 8.484, 3.579, 16.354], ["W", 3.708, 1.405, 16.968], ["W", 0.549, 1.412, 16.983], ["W", 6.884, 1.429, 17.001], ["W", 10.057, 1.425, 16.998], ["W", 5.292, 6.394, 17.695], ["W", 2.132, 6.393, 17.696], ["W", 8.461, 6.404, 17.719], ["W", 11.639, 6.404, 17.72], ["W", 3.708, 4.258, 18.428], ["W", 6.877, 4.265, 18.449], ["W", 0.542, 4.263, 18.441], ["W", 10.05, 4.265, 18.456], ["W", 5.293, 2.132, 19.119], ["W", 2.126, 2.13, 19.118], ["W", 8.466, 2.134, 19.132], ["W", 11.638, 2.135, 19.124], ["W", 3.709, 0.013, 19.827], ["W", 6.874, 0.017, 19.837], ["W", 10.054, 0.021, 19.847], ["W", 0.547, 0.016, 19.836], ["W", 8.464, 4.98, 20.55], ["W", 5.294, 4.976, 20.547], ["W", 2.129, 4.975, 20.547], ["W", 11.638, 4.976, 20.554], ["W", 10.051, 2.848, 21.264], ["W", 6.877, 2.845, 21.26], ["W", 3.709, 2.846, 21.254], ["W", 0.545, 2.847, 21.258], ["W", 11.638, 0.724, 21.965], ["W", 8.465, 0.726, 21.966], ["W", 5.293, 0.724, 21.963], ["W", 2.129, 0.723, 21.963], ["W", 0.544, 5.687, 22.68], ["W", 10.049, 5.687, 22.681], ["W", 6.878, 5.686, 22.679], ["W", 3.71, 5.686, 22.678]], "upper_crystal": {"fills_the_heights_above_A": 23.029, "vectors_A": [[-3.169, 0.0, 0.0], [0.0, -7.0861, 0.0], [1.5845, -2.1258, 0.7086]], "atoms_A": [["W", 6.88, 7.102, 19.84]]}}, "run_times": ["r²SCAN relaxation between two leads, in our DFT code (189 atoms): 26 s on one H200.", "r²SCAN relaxation of a bicrystal and its third vector, in our DFT code, 2 runs (146 atoms): 124 to 300 s each on 32 vCPUs (Intel Xeon).", "r²SCAN relaxation between two leads, in our DFT code (189 atoms): 483 s on 32 vCPUs (AMD EPYC).", "r²SCAN transmission in our DFT code, 2 runs (277 atoms): 18,523 to 28,591 s each on 32 vCPUs (Intel Xeon).", "PBEsol transmission in our DFT code, 2 runs (277 atoms): 11,340 to 14,249 s each on 32 vCPUs (Intel Xeon).", "LAK transmission in our DFT code, in which at least one calculation stopped for want of memory (277 atoms): 516 s on 32 vCPUs (AMD EPYC).", "LAK transmission in our DFT code, 2 runs (277 atoms): 697 to 870 s each on one H100.", "transmission in our DFT code, with no result as it passed its time limit: 7,204 s on one H100.", "PBEsol+SOC transmission in our DFT code, in which at least one calculation stopped for want of memory: 397 s on 32 vCPUs (AMD EPYC 9755).", "PBEsol+SOC transmission in our DFT code, 2 runs (277 atoms): 6,145 to 7,085 s each on one H100."]}